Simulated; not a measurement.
{"formula": "W3MoSe2S6", "space_group": "P3m1", "property": "spin–orbit splittings at the band edges", "method": {"name": "r²SCAN with spin–orbit coupling", "program": "dft", "known_error": "In our tests on 11 semiconductors with no atom heavier than tellurium, r²SCAN's split-off energies were typically 5% under the measured ones (in Carrier and Wei, arXiv:cond-mat/0403409), while its gaps are usually too narrow, and its spin splittings have had only one test against measurement (Sakano et al., arXiv:1205.3005)."}, "notes": ["The bands, and so the gap, were made self-consistent with spin–orbit coupling, with no atom moved.", "The remaining notes are on the crystal's structure and ground state.", "With spin–orbit coupling a gap in r²SCAN+rVV10 is usually too narrow, so it needn't be nearer the real one than the gap without."], "caution": "The crystal's structure or ground state is in some doubt; see the notes after the results.", "structure": {"cell": {"a": 3.202, "c": 25.288}, "sites": [["W", "1a", 0, 0, 0], ["W", "1a", 0, 0, 0.4993], ["W", "1b", "1/3", "2/3", 0.7454], ["Mo", "1b", "1/3", "2/3", 0.2539], ["Se", "1b", "1/3", "2/3", 0.0673], ["Se", "1b", "1/3", "2/3", 0.9327], ["S", "1a", 0, 0, 0.1927], ["S", "1a", 0, 0, 0.315], ["S", "1a", 0, 0, 0.684], ["S", "1a", 0, 0, 0.8068], ["S", "1b", "1/3", "2/3", 0.438], ["S", "1b", "1/3", "2/3", 0.5607]], "relaxed_in": "r²SCAN+rVV10", "starting_structure": "a calculated one from the Alexandria database"}, "values": {"r²SCAN_gap_without_the_coupling_eV": 0.75, "r²SCAN_gap_with_the_coupling_eV": 0.57, "valence_top_at": "H", "conduction_bottom_at": "H", "valence_spin_splitting_meV": 420, "conduction_spin_splitting_meV": 3}, "ground_state": {"method": "r²SCAN+rVV10", "program": "dft", "energy_above_hull_meV_per_atom": 26, "magnetic_order": "none"}, "notes_on_the_results": {"notes": ["Without the coupling, neither edge is a threefold level that lies clear of the other bands, so no split-off energy is given.", "Spins at the valence edge: the band's two branches lie 422 meV apart, with their spins along [0 0 1]. The edge is a valley away from the k-points at which time reversal makes them meet, so it has no linear coefficient.", "Spins at the conduction edge: the band's two branches lie 3.0 meV apart. The edge is a valley away from the k-points at which time reversal makes them meet, so it has no linear coefficient.", "The remaining notes are on the crystal's structure and ground state.", "At its size, the gap in r²SCAN+rVV10 is typically 20 to 40% too narrow, by our tests, and can be under half the real one."]}, "run_times": {"this_property": ["r²SCAN single point, 2 runs (12 atoms): 10 s (49 k-points) and 17 s (225 k-points) on 4 vCPUs (AMD EPYC).", "r²SCAN single point with band energies (12 atoms, 144 k-points, bands at 122 k-points): 19 s on 16 vCPUs (AMD EPYC).", "r²SCAN single point with band energies, 2 runs (12 atoms, 144 k-points): 20 s (bands at 38 k-points) and 28 s (bands at 21 k-points) on 4 vCPUs (AMD EPYC).", "r²SCAN+SOC single point with band energies (12 atoms, 144 k-points, with a search for the band edges over many further k-points): 54 s on 16 vCPUs (AMD EPYC).", "Together these used 24 vCPU-minutes."]}}